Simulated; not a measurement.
{"molecule": "Cr(C2H4)(CO)5", "what": "How pentacarbonyl(ethylene)chromium ionises, takes up an electron and breaks into ions, in the gas", "formula": "C7H4CrO5", "ligands": {"C2H4": "ethylene", "CO": "carbonyl"}, "about": "Each species is calculated as one molecule in vacuum, in its lowest form found. Molecules are chosen to fill series, and some have never been made.", "series": ["The ions of M(C2H4)(CO)5, in the gas", "The ions of Cr(CO)5L (L neutral), in the gas", "Ions by the loss of C2H4 from M(C2H4)(CO)5, in the gas", "Ions by the loss of L from Cr(CO)5L (L neutral), in the gas", "Ions by the loss of CO from M(C2H4)(CO)5, in the gas", "Ions by the loss of CO from Cr(CO)5L (L neutral), in the gas"], "method": {"program": "PySCF 2.15.1, with density fitting. Our own code converges most of its orbitals, by direct minimisation, moves the atoms, and does some of its sums in a faster order.", "structures": "Relaxed in ωB97X-D3(BJ) and def2-TZVP (def2-SVP on C and H past 12 atoms), with core potentials beyond Kr, and with diffuse s and p functions for an anion. Differences of its forces gave the harmonic vibrations. Hirshfeld's charges and spins rest on spherical, spin-restricted Hartree–Fock atoms in their ground configurations, with fractional fillings.", "search": "A neutral's shapes, conformers and spins were searched with the learned potential OrbMol-v2, and then with DFT. Each ion was relaxed in its likely spins, first in def2-SVP, from the neutral's structure, from forms that the potential proposed and, with up to 8 atoms, from stretched and bent ones. It's the lowest form that any start reached, even if its bonds changed. Other isomers weren't searched for, and may lie lower.", "energies": "Differences of single points on those structures, with all electrons and scalar relativity (X2C), in x2c-TZVPPall with diffuse s, p and d functions (on H, x2c-TZVPall with a diffuse s). Each electronic state is the lowest found in ωB97X-D3(BJ), and the other methods start from it. Open shells are unrestricted, and so is a singlet where that was found to lower it. The main method is ωB97M-V, whose VV10 term is added after convergence, and B2GP-PLYP is a double hybrid. Each species has the spin that is lowest in ωB97M-V, unless all three other functionals put another lower. PBE0, and r²SCAN more so, tend to spread a hole or an extra electron too widely, which makes such ions too stable. An anion counts only if it holds its electron, in ωB97M-V and at its own structure, since the energy of one that doesn't depends on the basis.", "shared_terms": "Every method's value includes the same spin–orbit shift, from two-component X2C with Boettger's screening, in a split-valence basis, with 30% exact and 70% non-collinear Slater exchange, whose spin part is scaled where a transition metal's spin would otherwise change. In tests that scaling itself lowered a state by up to 0.14 eV (2% of an ionisation energy), and which states had it isn't recorded. The shift can also miss much of a degenerate level's lowering, which matters most in small radicals of heavy metals. Adiabatic values and thresholds are for 0 K, with the same unscaled zero-point energies. Vertical ones have none. An affinity is positive where the anion lies below the neutral.", "neutrals_whose_search_was_refined_in_PBE0-D3(BJ)_in_dft": ["Cr(C2H4)(CO)5", "Cr(CO)5", "C2H4", "Cr(C2H4)(CO)4", "CO"]}, "checks_against_measurements": ["On 24 measured vertical ionisation energies of transition metals' compounds (d⁰ and d¹⁰ halides and oxides, metallocenes and two carbonyls), ωB97M-V is off by a mean of 0.22 eV (2.3%), which passes the limit of 5% that was set beforehand, as do its trends. It had no case like this one, so this counts as unchecked.", "On 23 measured adiabatic ionisation energies of transition metals' compounds (small oxides, carbonyls, Cp compounds and three monofluorides), ωB97M-V is off by a mean of 0.22 eV (2.9%), which passes the limit of 5% that was set beforehand, as do its trends. It had no case like this one, so this counts as unchecked.", "On 36 measured adiabatic electron affinities of transition metals' compounds (mostly oxides and carbonyls, with only two halides), ωB97M-V is off by a mean of 0.20 eV (9.8%), which passes the limit of 12% that was set beforehand, as do its trends. It had no case like this one, so this counts as unchecked.", "On 14 measured vertical detachment energies (two thirds of them of metal halides' closed-shell anions), ωB97M-V is off by a mean of 0.13 eV (2.7%), but that is too few to judge. It gave no value for 1 more. Its mean signed error is -2.0%, and its largest is 0.22 eV. Its differences between related molecules are 17% off, and 5 of the 5 that are clearly not zero have the right sign. The other methods' mean errors are PBE0-D3(BJ) 11.1% on 14, r²SCAN-D4 15.0% on 14, B2GP-PLYP-D3(BJ) 5.4% on 14, CCSD(T) 1.2% on 14.", "On 16 measured thresholds of dissociative ionisation (of halomethanes, three hydrides and three carbonyls), ωB97M-V is off by a mean of 0.25 eV (2.1%), which passes the limit of 3% that was set beforehand, as do its trends. It had no case like this one, so this counts as unchecked.", "Vertical affinities and the other thresholds have no check of their own."], "check_of_the_search": "120 of these molecules, of up to 25 atoms, were drawn at random and calculated again from other starts, with twice the search. Of 63 main-group ones, 59 kept their ionisation energies and adiabatic affinity within 0.05 eV (about 0.5% of an ionisation energy), and in 1 a value changed by over 0.2 eV or only one search found the ion. Of 57 with a transition metal, 54 kept their ionisation energies and adiabatic affinity within 0.05 eV (about 0.5% of an ionisation energy), and in none a value changed by over 0.2 eV or only one search found the ion.", "check_in_a_second_code": "Psi4 1.11 repeated ωB97M-V's single points for 56 small molecules drawn at random, from its own first guess and with no search for the electronic state. Of 99 adiabatic ionisation energies and affinities, 88 agree within 0.02 eV (about 0.2% of an ionisation energy, or 1% of an affinity), and 9 differ by over 0.1 eV. In 8 of those Psi4's total energies are the higher, as they would be if it stopped in a higher state. The median difference is 0.3 meV. ", "doubts": ["Some of these results are doubtful; see the notes after them."], "ionisation": {"vertical_ionisation_energy": {"eV": {"ωB97M-V": 7.63, "PBE0-D3(BJ)": 7.89, "r²SCAN-D4": 8.1, "B2GP-PLYP-D3(BJ)": 8.74}, "agreement": "They agree on its sign, and span 1.11 eV (15% of ωB97M-V's).", "of_which_eV": {"spin–orbit": 0.0}}, "adiabatic_ionisation_energy": {"eV": {"ωB97M-V": 7.19, "PBE0-D3(BJ)": 7.64, "r²SCAN-D4": 7.95, "B2GP-PLYP-D3(BJ)": 8.68}, "agreement": "They agree on its sign, and span 1.49 eV (21% of ωB97M-V's).", "of_which_eV": {"zero-point": -0.05, "spin–orbit": 0.0}}, "the_ion's_relaxation_from_the_neutral's_structure_in_ωB97M-V_eV": -0.39, "the_orbital_that_is_emptied_in_ωB97M-V": {"percent_on": {"Cr 3d": 71, "O 2p": 15, "C 2p": 10}, "rms_radius_Å": 1.6, "without_that_electron_it_is_a": "doublet"}}, "attachment": {"adiabatic_electron_affinity": {"the_ion_is": "loosely held pieces", "eV": {"ωB97M-V": 0.86, "PBE0-D3(BJ)": 1.15, "r²SCAN-D4": 1.28, "B2GP-PLYP-D3(BJ)": 0.5}, "agreement": "They agree on its sign, and span 0.78 eV (91% of ωB97M-V's).", "of_which_eV": {"zero-point": 0.12, "spin–orbit": 0.0}}, "anion's_vertical_detachment_energy": {"the_ion_is": "loosely held pieces", "eV": {"ωB97M-V": 2.27, "PBE0-D3(BJ)": 2.53, "r²SCAN-D4": 2.63, "B2GP-PLYP-D3(BJ)": 2.06}, "agreement": "They agree on its sign, and span 0.57 eV (25% of ωB97M-V's).", "of_which_eV": {"spin–orbit": 0.0}}, "the_extra_electron's_orbital_in_the_relaxed_anion_in_ωB97M-V": {"percent_on": {"C 2p": 40, "Cr 3d": 30, "O 2p": 19, "beyond the free atoms' filled and partly filled shells": 6}, "rms_radius_Å": 2.0, "without_that_electron_it_is_a": "singlet"}, "notes": ["At the neutral's structure, Cr(C2H4)(CO)5⁻ isn't bound in these calculations, so no vertical affinity is given.", "Cr(C2H4)(CO)5⁻ has 2 stretched or broken Cr–C bonds (3.88, 4.36 Å). Without the long bonds, its pieces are C5CrO5 (Hirshfeld charge -0.95) and C2H4 (Hirshfeld charge -0.04).", "A spectrum is unlikely to show the adiabatic value, since that form is so unlike the neutral, and a barrier may lie between them.", "In the search's def2-SVP, the lowest form with the neutral's bonds is a doublet 0.7 eV higher, which may not be a minimum."]}, "breaking": {"a_threshold_is": "The least energy that an electron has to bring, for two parts at rest in their lowest forms. An ion can appear later than that, since no barrier or rate of breaking is calculated, and attachment happens only at the molecule's resonances, which aren't calculated either. A negative threshold means that the step gives out energy. To break a bond into neutrals or an ion pair, an electron usually has to excite the molecule first, which can take several eV more than the energy given. Only the breaks that are listed were calculated, and another, such as one within a ligand or the loss of H2 or HX, may need less.", "breaks": [{"parts": [{"species": "Cr(CO)5", "name": "pentacarbonylchromium", "spins": {"Cr(CO)5": "singlet", "Cr(CO)5⁺": "doublet", "Cr(CO)5⁻": "doublet"}, "in_ωB97M-V_eV": {"adiabatic ionisation energy": 7.45, "adiabatic electron affinity": 1.89}}, {"species": "C2H4", "name": "ethylene", "spins": {"C2H4": "singlet", "C2H4⁺": "doublet"}, "in_ωB97M-V_eV": {"adiabatic ionisation energy": 10.23}, "notes": ["No form of C2H4⁻ was found that holds its electron and lies less than 1 eV above C2H4, in ωB97X-D3(BJ) and without zero-point energy."]}], "thresholds": [{"bond dissociation energy at 0 K": "Cr(C2H4)(CO)5 → Cr(CO)5 + C2H4", "eV": {"ωB97M-V": 1.11, "PBE0-D3(BJ)": 1.17, "r²SCAN-D4": 1.24, "B2GP-PLYP-D3(BJ)": 1.37}, "agreement": "They agree on its sign, and span 0.26 eV (23% of ωB97M-V's).", "of_which_eV": {"zero-point": -0.12, "spin–orbit": 0.0}}, {"dissociative ionisation": "e⁻ + Cr(C2H4)(CO)5 → Cr(CO)5⁺ + C2H4 + 2 e⁻", "eV": {"ωB97M-V": 8.56, "PBE0-D3(BJ)": 9.15, "r²SCAN-D4": 9.61, "B2GP-PLYP-D3(BJ)": 10.23}, "agreement": "They agree on its sign, and span 1.67 eV (20% of ωB97M-V's).", "of_which_eV": {"zero-point": -0.17, "spin–orbit": 0.0}, "dissociation_energy_of_Cr(C2H4)(CO)5⁺_into_these_in_ωB97M-V_eV": 1.36}, {"dissociative ionisation": "e⁻ + Cr(C2H4)(CO)5 → Cr(CO)5 + C2H4⁺ + 2 e⁻", "eV": {"ωB97M-V": 11.34, "PBE0-D3(BJ)": 11.38, "r²SCAN-D4": 11.4, "B2GP-PLYP-D3(BJ)": 11.65}, "agreement": "They agree on its sign, and span 0.31 eV (3% of ωB97M-V's).", "of_which_eV": {"zero-point": -0.18, "spin–orbit": 0.0}, "dissociation_energy_of_Cr(C2H4)(CO)5⁺_into_these_in_ωB97M-V_eV": 4.15}, {"dissociative attachment": "e⁻ + Cr(C2H4)(CO)5 → Cr(CO)5⁻ + C2H4", "eV": {"ωB97M-V": -0.78, "PBE0-D3(BJ)": -1.04, "r²SCAN-D4": -1.18, "B2GP-PLYP-D3(BJ)": -0.43}, "agreement": "They agree on its sign, and span 0.75 eV (96% of ωB97M-V's).", "of_which_eV": {"zero-point": -0.14, "spin–orbit": 0.0}, "dissociation_energy_of_Cr(C2H4)(CO)5⁻_into_these_in_ωB97M-V_eV": 0.09}, {"ion pair": "e⁻ + Cr(C2H4)(CO)5 → Cr(CO)5⁻ + C2H4⁺ + e⁻", "eV": {"ωB97M-V": 9.46, "PBE0-D3(BJ)": 9.17, "r²SCAN-D4": 8.98, "B2GP-PLYP-D3(BJ)": 9.85}, "agreement": "They agree on its sign, and span 0.87 eV (9% of ωB97M-V's).", "of_which_eV": {"zero-point": -0.2, "spin–orbit": 0.0}}]}, {"parts": [{"species": "Cr(C2H4)(CO)4", "name": "tetracarbonyl(ethylene)chromium", "spins": {"Cr(C2H4)(CO)4": "singlet", "Cr(C2H4)(CO)4⁺": "quartet", "Cr(C2H4)(CO)4⁻": "doublet"}, "in_ωB97M-V_eV": {"adiabatic ionisation energy": 6.96, "adiabatic electron affinity": 1.4}}, {"species": "CO", "name": "carbon monoxide", "spins": {"CO": "singlet", "CO⁺": "doublet"}, "in_ωB97M-V_eV": {"adiabatic ionisation energy": 14.21}, "notes": ["No form of CO⁻ was found that holds its electron and lies less than 1 eV above CO, in ωB97X-D3(BJ) and without zero-point energy."]}], "thresholds": [{"bond dissociation energy at 0 K": "Cr(C2H4)(CO)5 → Cr(C2H4)(CO)4 + CO", "eV": {"ωB97M-V": 1.32, "PBE0-D3(BJ)": 1.47, "r²SCAN-D4": 1.59, "B2GP-PLYP-D3(BJ)": 1.62}, "agreement": "They agree on its sign, and span 0.30 eV (23% of ωB97M-V's).", "of_which_eV": {"zero-point": -0.11, "spin–orbit": 0.0}}, {"dissociative ionisation": "e⁻ + Cr(C2H4)(CO)5 → Cr(C2H4)(CO)4⁺ + CO + 2 e⁻", "eV": {"ωB97M-V": 8.28, "PBE0-D3(BJ)": 8.94, "r²SCAN-D4": 9.66, "B2GP-PLYP-D3(BJ)": 10.47}, "agreement": "They agree on its sign, and span 2.19 eV (26% of ωB97M-V's).", "of_which_eV": {"zero-point": -0.21, "spin–orbit": 0.0}, "dissociation_energy_of_Cr(C2H4)(CO)5⁺_into_these_in_ωB97M-V_eV": 1.09}, {"dissociative ionisation": "e⁻ + Cr(C2H4)(CO)5 → Cr(C2H4)(CO)4 + CO⁺ + 2 e⁻", "eV": {"ωB97M-V": 15.54, "PBE0-D3(BJ)": 15.45, "r²SCAN-D4": 15.42, "B2GP-PLYP-D3(BJ)": 15.64}, "agreement": "They agree on its sign, and span 0.22 eV (1% of ωB97M-V's).", "of_which_eV": {"zero-point": -0.11, "spin–orbit": 0.0}, "dissociation_energy_of_Cr(C2H4)(CO)5⁺_into_these_in_ωB97M-V_eV": 8.34}, {"dissociative attachment": "e⁻ + Cr(C2H4)(CO)5 → Cr(C2H4)(CO)4⁻ + CO", "eV": {"ωB97M-V": -0.08, "PBE0-D3(BJ)": -0.17, "r²SCAN-D4": -0.24, "B2GP-PLYP-D3(BJ)": 0.42}, "agreement": "They disagree on its sign, and span 0.66 eV (825% of ωB97M-V's).", "of_which_eV": {"zero-point": -0.16, "spin–orbit": 0.0}, "dissociation_energy_of_Cr(C2H4)(CO)5⁻_into_these_in_ωB97M-V_eV": 0.78}, {"ion pair": "e⁻ + Cr(C2H4)(CO)5 → Cr(C2H4)(CO)4⁻ + CO⁺ + e⁻", "eV": {"ωB97M-V": 14.13, "PBE0-D3(BJ)": 13.81, "r²SCAN-D4": 13.59, "B2GP-PLYP-D3(BJ)": 14.45}, "agreement": "They agree on its sign, and span 0.86 eV (6% of ωB97M-V's).", "of_which_eV": {"zero-point": -0.16, "spin–orbit": 0.0}}]}], "notes": ["In ωB97M-V the lowest dissociative ionisation here is e⁻ + Cr(C2H4)(CO)5 → Cr(C2H4)(CO)4⁺ + CO + 2 e⁻, at 8.28 eV. Another is lower in r²SCAN-D4 and B2GP-PLYP-D3(BJ).", "In ωB97M-V the lowest dissociative attachment here is e⁻ + Cr(C2H4)(CO)5 → Cr(CO)5⁻ + C2H4, at -0.78 eV. It's the lowest in the other methods too."]}, "structures": [{"species": "Cr(C2H4)(CO)5", "spin": "singlet", "in_ωB97X-D3(BJ)": {"parts": [{"part": "Cr", "count": 1, "Hirshfeld_charge_e": 0.21}, {"part": "C2H4", "count": 1, "distances_Å": {"Cr–C": [2.292, 2.292]}, "Hirshfeld_charge_e": 0.04}, {"part": "CO", "count": 1, "distances_Å": {"Cr–C": 1.873}, "Hirshfeld_charge_e": -0.07}, {"part": "CO", "count": 4, "distances_Å": {"Cr–C": 1.908}, "Hirshfeld_charge_e": -0.04}], "angles_degrees": {"C–Cr–C": [87, 90, 91, 173, 177], "C–Cr–C2H4": [89, 93, 180]}, "zero_point_energy_eV": 2.671, "atoms_Å": "Cr 0.000 0.000 0.000; C -0.728 0.996 1.932; C -1.640 1.296 0.940; H 0.021 1.731 2.237; H -0.940 0.207 2.659; H -1.622 2.273 0.448; H -2.584 0.750 0.872; C 1.015 -0.984 -1.229; O 1.635 -1.586 -1.980; C 0.970 1.591 -0.409; O 1.556 2.538 -0.662; C -1.190 0.355 -1.437; O -1.893 0.556 -2.317; C -1.016 -1.547 0.464; O -1.619 -2.477 0.737; C 1.314 -0.473 1.287; O 2.119 -0.769 2.044"}}, {"species": "Cr(C2H4)(CO)5⁺", "spin": "doublet", "⟨S²⟩_in_ωB97M-V": 0.77, "spins_relaxed": ["doublet", "quartet"], "starts_relaxed": {"by the learned potential": 44, "by DFT": 3}, "in_ωB97X-D3(BJ)": {"parts": [{"part": "Cr", "count": 1, "Hirshfeld_charge_e": 0.3, "Hirshfeld_spin": 0.91}, {"part": "C2H4", "count": 1, "distances_Å": {"Cr–C": [2.321, 2.321]}, "Hirshfeld_charge_e": 0.18, "Hirshfeld_spin": 0.0}, {"part": "CO", "count": 1, "distances_Å": {"Cr–C": 2.004}, "Hirshfeld_charge_e": 0.14, "Hirshfeld_spin": 0.05}, {"part": "CO", "count": 2, "distances_Å": {"Cr–C": 2.018}, "Hirshfeld_charge_e": 0.14, "Hirshfeld_spin": 0.04}, {"part": "CO", "count": 2, "distances_Å": {"Cr–C": 1.939}, "Hirshfeld_charge_e": 0.04, "Hirshfeld_spin": -0.03}], "angles_degrees": {"C–Cr–C": [88, 90, 176, 180], "C–Cr–C2H4": [90, 92, 180]}, "zero_point_energy_eV": 2.621, "atoms_Å": "Cr 0.000 0.000 0.000; C -0.733 1.008 1.958; C -1.646 1.311 0.979; H 0.037 1.728 2.250; H -0.927 0.202 2.674; H -1.620 2.280 0.470; H -2.584 0.754 0.894; C 1.074 -1.050 -1.328; O 1.678 -1.638 -2.074; C 1.056 1.656 -0.467; O 1.639 2.585 -0.719; C -1.253 0.395 -1.426; O -1.979 0.620 -2.266; C -1.048 -1.663 0.457; O -1.641 -2.582 0.722; C 1.323 -0.463 1.340; O 2.101 -0.739 2.116"}}, {"species": "Cr(C2H4)(CO)5⁻", "spin": "doublet", "⟨S²⟩_in_ωB97M-V": 0.76, "spins_relaxed": ["doublet", "quartet"], "starts_relaxed": {"by the learned potential": 24, "by DFT": 5}, "in_ωB97X-D3(BJ)": {"parts": [{"part": "Cr", "count": 1, "Hirshfeld_charge_e": 0.14, "Hirshfeld_spin": 0.3}, {"part": "C2H4", "count": 1, "distances_Å": {"Cr–C": [3.879, 4.358]}, "Hirshfeld_charge_e": -0.04, "Hirshfeld_spin": 0.07}, {"part": "CO", "count": 1, "distances_Å": {"Cr–C": 1.815}, "Hirshfeld_charge_e": -0.26, "Hirshfeld_spin": -0.01}, {"part": "CO", "count": 4, "distances_Å": {"Cr–C": 1.874}, "Hirshfeld_charge_e": -0.21, "Hirshfeld_spin": 0.17}], "angles_degrees": {"C–Cr–C": [89, 90, 95, 96, 97, 167, 169], "C–Cr–C2H4": [68, 84, 86, 98, 165]}, "zero_point_energy_eV": 2.547, "atoms_Å": "Cr 0.000 0.000 0.000; C -2.583 1.551 2.444; C -2.263 2.845 2.402; H -2.026 0.813 1.850; H -3.407 1.182 3.066; H -1.439 3.202 1.776; H -2.809 3.595 2.988; C 1.250 -0.555 -1.193; O 2.051 -0.913 -1.959; C 0.452 1.818 -0.038; O 0.738 2.943 -0.066; C -1.331 0.325 -1.283; O -2.139 0.519 -2.091; C -0.751 -1.690 0.319; O -1.207 -2.741 0.504; C 1.094 -0.217 1.510; O 1.786 -0.356 2.430"}}], "notes_on_the_results": {"doubts": ["ωB97M-V lies 0.66 eV outside the other functionals' range for e⁻ + Cr(C2H4)(CO)5 → Cr(C2H4)(CO)4⁺ + CO + 2 e⁻ (and over 0.3 eV for the adiabatic ionisation energy and 1 more threshold), so the main value is unsure. In smaller compounds of transition metals where it did so, CCSD(T) usually lay towards the others.", "The double hybrid lies 0.81 eV outside the other functionals' range for e⁻ + Cr(C2H4)(CO)5 → Cr(C2H4)(CO)4⁺ + CO + 2 e⁻ (and over 0.6 eV for the vertical ionisation energy, the adiabatic ionisation energy and 1 more threshold). Either side may be wrong, as where one determinant describes a species badly.", "In the reference determinant of B2GP-PLYP-D3(BJ), Cr(C2H4)(CO)5⁻ is a mixture of spins (⟨S²⟩ is 1.07, against 0.75 for a pure doublet), which makes B2GP-PLYP-D3(BJ) less sure.", "The methods disagree on the spin of Cr(CO)5⁺: the quartet is lower in ωB97M-V, by up to 0.03 eV. The relaxed Cr(CO)5⁺ is taken as the doublet in every method.", "In the reference determinant of B2GP-PLYP-D3(BJ), Cr(CO)5⁻ is a mixture of spins (⟨S²⟩ is 1.06, against 0.75 for a pure doublet), which makes B2GP-PLYP-D3(BJ) less sure.", "The methods disagree on the spin of Cr(C2H4)(CO)4⁺: the doublet is lower in r²SCAN-D4 and B2GP-PLYP-D3(BJ), by up to 0.41 eV. The relaxed Cr(C2H4)(CO)4⁺ is taken as the quartet in every method.", "In the reference determinant of B2GP-PLYP-D3(BJ), Cr(C2H4)(CO)4⁺ is a mixture of spins (⟨S²⟩ is 4.07, against 3.75 for a pure quartet), which makes B2GP-PLYP-D3(BJ) less sure.", "In the reference determinant of B2GP-PLYP-D3(BJ), Cr(C2H4)(CO)4⁻ is a mixture of spins (⟨S²⟩ is 1.09, against 0.75 for a pure doublet), which makes B2GP-PLYP-D3(BJ) less sure."]}, "run_times": ["ωB97X-D3(BJ) relaxations of a neutral species, with its vibrations, and its single points in four functionals and with spin–orbit coupling, and its ions at that structure, its Hartree–Fock orbitals and its dipole in small fields, in PySCF (17 atoms): 1,048 s on 16 vCPUs (AMD EPYC).", "search over the ions' shapes, conformers and spins, with the learned potential OrbMol-v2, 4 runs (6 to 17 atoms): 25 to 181 s each on 4 vCPUs (AMD EPYC).", "ωB97X-D3(BJ) relaxations of a cation, with its vibrations, and its single points in four functionals and with spin–orbit coupling, in PySCF (17 atoms): 1,602 s on 16 vCPUs (AMD EPYC).", "ωB97X-D3(BJ) relaxations of an anion, with its vibrations, and its single points in four functionals and with spin–orbit coupling, in PySCF (17 atoms): 3,776 s on 16 vCPUs (AMD EPYC).", "ωB97X-D3(BJ) relaxations of a neutral species, with its vibrations, and its single points in four functionals and with spin–orbit coupling, and its ions at that structure, its Hartree–Fock orbitals and its dipole in small fields, in PySCF, 2 runs (11 to 15 atoms): 2,190 to 2,384 s each on 8 vCPUs (AMD EPYC).", "ωB97X-D3(BJ) relaxations of a cation, with its vibrations, and its single points in four functionals and with spin–orbit coupling, in PySCF, 2 runs (11 to 15 atoms): 3,059 to 3,759 s each on 8 vCPUs (AMD EPYC, Intel Xeon).", "ωB97X-D3(BJ) relaxations of an anion, with its vibrations, and its single points in four functionals and with spin–orbit coupling, in PySCF, 2 runs (11 to 15 atoms): 2,628 to 4,161 s each on 8 vCPUs (AMD EPYC).", "ωB97X-D3(BJ) relaxations of a neutral species, with its vibrations, and its single points in four functionals and with spin–orbit coupling, and its ions at that structure, its Hartree–Fock orbitals and its dipole in small fields, in PySCF, 2 runs (2 to 6 atoms): 21 to 58 s each on 4 vCPUs (AMD EPYC).", "ωB97X-D3(BJ) relaxations of a cation, with its vibrations, and its single points in four functionals and with spin–orbit coupling, in PySCF, 2 runs (2 to 6 atoms): 26 to 63 s each on 4 vCPUs (AMD EPYC).", "ωB97X-D3(BJ) relaxations of an anion, in PySCF, 2 runs (2 to 6 atoms): 14 to 246 s each on 4 vCPUs (AMD EPYC, Intel Xeon)."]}